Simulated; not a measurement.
{"formula": "BaNiF4", "space_group": "Cmc2_1", "property": "barrier to an ion's migration", "of": {"ion": "Ba", "charge": 2, "mechanism": "interstitial", "path": "the easiest"}, "method": {"name": "a search for hops in the learned potential PET-OMat, which gave no path to be calculated in r²SCAN+U (U = 2.4 eV on Ni)", "program": "UPET 0.3.1 and ASE 3.30", "known_error": "For insulators' own interstitials we have compared only four barriers with measurements, and plain r²SCAN was 0.2 to 0.4 eV too low for F in three fluorites, and 0.06 for Ag in AgBr; none of those tests was on a magnet."}, "notes": ["Within one search, any second potential only recalculates the energies, with no atom moved, and its figures aren't given here.", "The remaining notes are on the crystal's structure and ground state.", "In our tests on five chlorides and bromides, the gap in r²SCAN with a U was up to 1.5 eV too narrow. We have tested no fluoride, whose gap may be several eV too narrow.", "r²SCAN+U can choose the wrong magnetic order, or give one to a crystal that really has none."], "values": {"barrier_eV": null}, "structure": {"cell": {"a": 4.171, "b": 14.468, "c": 5.801}, "sites": [["Ba", "4a", 0, 0.1453, 0], ["Ni", "4a", 0, 0.4117, 0.0376], ["F", "4a", 0, 0.0803, 0.542], ["F", "4a", 0, 0.3014, 0.2375], ["F", "4a", 0, 0.3318, 0.7663], ["F", "4a", 0, 0.4739, 0.3517]], "relaxed_in": "r²SCAN+U (U = 2.4 eV on Ni)", "starting_structure": "a measured one from the Crystallography Open Database"}, "ground_state": {"method": "r²SCAN+U", "program": "dft", "energy_above_hull_meV_per_atom": 2, "magnetic_order": "antiferromagnetic"}, "notes_on_the_results": {"notes": ["No barrier is given, since in the learned potential PET-OMat the atoms round the interstitial rearrange too far for it to be followed from site to site. That rests on structures that the potential relaxed and DFT didn't."]}, "run_times": {"this_property": ["The learned potential PET-OMat, relaxations and nudged elastic bands for an interstitial's hops, unfinished (49 atoms): 73 s on 16 vCPUs (AMD EPYC)."]}}